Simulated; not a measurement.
{"formula": "ZnS", "space_group": "P6_3mc", "property": "core-level binding energy in X-ray photoemission", "of": {"line": "Zn 2p3/2"}, "method": {"name": "HSE06 without the valence electrons' spin–orbit coupling, with a core electron taken out of one atom in a supercell of 108 atoms, and the valence electrons relaxed (ΔSCF)", "program": "dft", "known_error": "In our tests without moments, this calculation in HSE06 put 15 measured lines of elements past Ti too low by 0.4 to 2.8 eV, so only differences between one element's crystals should be set against measurements."}, "notes": ["The hole leaves the supercell charged. The DFT code adds 0.26 eV for its periodic images, with the electrons' permittivity of 5.4 that it gives in r²SCAN.", "Counted from the valence band's top, an energy tells as much of that top as of the atom's charge, and a spectrum that is counted from the Fermi level would lie higher.", "The sites of Zn are numbered as the structure lists them, and a value without a site is the mean over its atoms.", "The energies are the calculation's own, with no measured line to set their scale. In the supercell, the DFT code's search for a lower state of the electrons was off. Satellites, vibrations and surfaces are left out.", "The remaining notes are on the crystal's structure and ground state.", "The gap in r²SCAN is typically 20 to 30% too narrow, by our tests."], "structure": {"cell": {"a": 3.81, "c": 18.689}, "sites": [["Zn", "2a", 0, 0, 0], ["Zn", "2b", "1/3", "2/3", 0.1668], ["Zn", "2b", "1/3", "2/3", 0.8332], ["S", "2a", 0, 0, 0.1251], ["S", "2b", "1/3", "2/3", 0.2916], ["S", "2b", "1/3", "2/3", 0.9581]], "relaxed_in": "r²SCAN", "starting_structure": "a calculated one from the Materials Project"}, "values": {"binding_energy_from_the_valence_band_top_eV": 1017.89, "binding_energy_from_the_valence_band_top_by_site_eV": {"Zn1": 1017.89, "Zn2": 1017.88, "Zn3": 1017.89}, "counted_from": "the valence band's top"}, "ground_state": {"method": "r²SCAN", "program": "dft", "energy_above_hull_meV_per_atom": 0, "magnetic_order": "none"}, "notes_on_the_results": {"notes": ["The same calculation in plain r²SCAN gives a mean of 1023.64 eV. Part of that difference is the core's own, and alike in all of the element's crystals."]}, "run_times": {"this_property": ["HSE06 single point (12 atoms, 36 k-points): 18 s on 16 vCPUs (AMD EPYC).", "r²SCAN DFPT permittivity and Born charges with their ground state (12 atoms, 128 k-points, further k-points of its own for the field's response): 18 s on 16 vCPUs (AMD EPYC).", "pydefect, image-charge correction: 2 s on 4 vCPUs (AMD EPYC).", "HSE06 ΔSCF core-level binding energy from a ground state and a spin-polarised core-hole run, 3 runs (108 atoms, 4 k-points): 28 to 32 min each on 32 vCPUs, summing to 90 min.", "r²SCAN single point (12 atoms, 36 k-points): 7 s on 4 vCPUs (AMD EPYC).", "r²SCAN ΔSCF core-level binding energy from a ground state and a spin-polarised core-hole run, 3 runs (108 atoms, 4 k-points): 1.8 to 2.0 min each on 16 vCPUs (AMD EPYC), summing to 5.6 min.", "Together these used 49 vCPU-hours."]}}